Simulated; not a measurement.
{"film": "amorphous In–Zn oxide (In:Zn = 1:3)", "defect": "a proton", "series": "Protons in whole cells of amorphous In–Ga–Zn oxides, from film to film", "method": "Plane-wave PAW DFT in our DFT code, at the one k-point (¼, ¼, ¼) and at the film's own fixed lattice. r²SCAN found the structures, with the middle of a smooth cutoff at 330 eV in the searches and then at 540 eV. HSE06, DD-PBE0 and HISS are single points at those structures, at 510 eV. DD-PBE0 has 1/ε∞ = 0.252 of exact exchange, by the film's calculated ε∞, and HISS is a double range-separated hybrid. An even number of electrons was relaxed without spin, and then tested for a lower magnetic state in r²SCAN, but not in the hybrids. \"HSE06, relaxed\" has each structure converged again in HSE06. The search alone was at the k-point (½, ½, ½). A site is named by the metals about its O in the perfect film. The proton was relaxed from three starts on every O, and from more on the lower ones, with no anneal of the film. The hydride was relaxed in holes throughout the cell, and again about the lowest. A minimum or a hop wasn't kept if its atoms that move over 0.5 Å are 20 or more, and form a chain across the cell, and so join their own images. A glass can relax for good when it's disturbed. So at low or limiting minima the defect was undone and the film relaxed, and any gain of over 0.05 eV was added back there, and at each minimum that is nearer to that film than to the first. That test can miss a gain, so a low site may still owe some of its depth to one. It can also find a gain that a form hadn't taken, which puts that form too high. At −1, H was also searched throughout the cell as a hydroxyl beside two electrons that metals trap, mostly by drawing two metals together as the O between them made way. That search was at (¼, ¼, ¼), and passed over any form whose undoing left the glass itself lower. Each such form has its own correction for images. It had no hops, so how fast it arises is unknown. The table's energies are r²SCAN single points at 540 eV on the search's structures. An O's lowest minimum may also be one that the search for hops came upon, and the low sites were searched hardest. The cell's lowest were relaxed again at 540 eV. A linear fit of ours, of the hybrids' energies to interatomic distances, then picked any further minima of charge +1 that a hybrid might put under the lowest, and up to three of those were converged too. One was passed over if it lay in another relaxed film, or if its own or a neighbour's undoing showed a gain in r²SCAN, or by that fit one of over half its depth in a hybrid. No value is the fit's. A formation energy has the Fermi level at the same method's conduction edge, with the atoms at rest, counts O from ½O₂ and H from ½H₂, and has Kumagai and Oba's correction for a charge's images, as the mean over the cell's converged structures at that charge. The level is the Fermi level at which the lowest forms that were found at the two charges tie, wherever they lie in the cell. It's counted from that edge, so one in the gap is negative. Lengths, charges and harmonic wavenumbers are r²SCAN's. In, Ga and Zn count as bonded to O within 2.65, 2.35 and 2.5 Å, and to H within 2.45, 2.2 and 2.25. A bond to O is broken or made if it passes that by 0.15 Å on both sides.", "film's_making": "The film is modelled by 7 cubic, periodic and stoichiometric cells of 153 atoms, with no surface and no hydrogen of their own. A learned potential cooled each from a melt, at 30 K/ps from 1,900 to 700 K, at no pressure. Most compositions were cooled more slowly, but those like this one then tend to crystallise. 3 more of this film's cells were dropped for beginning to crystallise. r²SCAN relaxed the cells to zero pressure, though a cube keeps a shear stress of about 1 GPa, and aged them: it put a vacancy (neutral, and +2) or a proton at each O, or a hydride beside each metal atom, relaxed, undid that and relaxed again, and kept any form that was over 0.04 eV lower with no O–O or metal–metal bond. A wider search can still find lower ones. A sputtered or ALD film isn't made so, and its structure may differ.", "known_errors": "In six cells of different compositions, r²SCAN's search for the proton went on with more starts at every O and about 70% more hops, which lowered the lowest site in one, by 0.06 eV. An anneal by a learned potential, of 32 ps at up to 900 K, then led to a deeper site in two, by 0.12 and 0.18 eV (9 and 15% of the long-range barrier), or in all six, by up to 0.5, if changes that span the cell count. None of those cells was of lowered density. Some of a site's depth in a hybrid may be a gain of the film's that r²SCAN lacks. The remaining tests were of defects at single sites in such films. Forms in five compositions were relaxed again in cells eight times as large, in r²SCAN at the lower cutoff and with no new search. Some bare vacancies then gave their electrons to the band, and fell by 0.4 to 1.5 eV (30% of r²SCAN's gap or more), so the small cell can hold forms that a film wouldn't. They were all three neutral ones whose filled level lay within 0.3 eV of the conduction edge, three of 13 from there to 0.7, and seven of nine at +1 within 0.6, but none of 13 deeper forms. With electrons kept at the defect, 39 levels moved by 0.05 eV (root mean square; 4% of that gap), and 81 formation energies by 0.06, but 20 others, in which more than five atoms move over 0.5 Å, by 0.18 (15%). At the same structures, 16 r²SCAN levels differed in VASP by 0.04 eV, and 40 formation energies by 0.07 (root mean squares; 3 and 5% of the gap). From each method's conduction edge, 29 levels lay on average 0.57 eV higher in r²SCAN than in the RPA with G₀W₀'s edge, and 0.40 higher in HSE06 (19 and 14% of G₀W₀'s gap). DD-PBE0's and HISS's differed from the RPA's by 2 and 5% of it (root mean squares), though their gaps are 17% wider. Those tests were made before the hydroxyl was searched at −1. With about twice the starts its energy stayed within 0.05 eV at 17 of 24 sites, fell at six, by up to 0.3 eV (about 25% of r²SCAN's gap), and rose at one, by 0.4. A site then also starts from the whole cell's other minima, which lowered about one in eight, by a median of 0.3 eV and up to 1.2. Others may be missed by as much. In cells eight times as large, 20 forms with two electrons trapped beside one H were relaxed again too. Five of the nine whose filled level lay over r²SCAN's conduction edge or within 0.3 eV of it gave them to the band, but none of 11 deeper ones. With their electrons kept, their levels moved by 0.05 eV (root mean square; 3% of r²SCAN's gap). With the hydroxyl, 13 r²SCAN levels differed in VASP by 0.02 eV (2% of the gap), and 11 lay on average 0.57 eV over the RPA's, HSE06's 0.36 over, DD-PBE0's 0.04 under and HISS's 0.06 over (19, 12, 1 and 2% of G₀W₀'s gap). The correction for images puts its whole charge at the H, which by a model of two point charges lowers its level by about 0.02 eV.", "lab_check": "We found no measured thermodynamic level or formation energy of this defect in an amorphous film, so those and their trends with composition are unchecked. r²SCAN and HSE06 make H a shallow donor in crystalline ZnO, In₂O₃ and β-Ga₂O₃, as H or muonium is observed to be, while DD-PBE0 and HISS put its (+1/−1) level 0.3 eV under β-Ga₂O₃'s conduction edge. In dense amorphous InGaZnO₄ each method makes the lowest H⁺ stabler than the lowest H⁻ up to the conduction edge, in all eight cells, and in HSE06 no neutral atom was stable at any of 58 sites, as measured carriers and muons imply. A hydroxyl beside two trapped electrons, which was searched after that check, is stabler than the cell's lowest H⁺ at the edge in one of them in DD-PBE0 and HISS, and in none in r²SCAN or HSE06. With no bar set, H⁻'s filled level there (at the 50 or so sites where it stood out from the valence band) was on average 27% shallower in HSE06 than a measured state that grows with H but may be OH's, and 3 to 6% deeper in HISS and DD-PBE0. Five of hydrogen's harmonic wavenumbers in crystalline ZnO and In₂O₃ were 5.3% from measured ones in r²SCAN (root mean square, with the stretches' anharmonicity taken out), which just misses our bar of 5%. HSE06's gap of amorphous InGaZnO₄ is 21% under measured ones, and DD-PBE0's and HISS's are 8 to 9% over.", "cell": {"name": "cell 3", "atoms": "In18 Zn54 O81", "side_Å": 12.39, "film's_density_g/cm³": 6.03, "defects_per_cm³": "5e+20"}, "table_in_r²SCAN": {"columns": "the O and its metals; and at its lowest minimum, H's distances to that O and to the next in Å, the furthest move of an atom of the film in Å, and the energy. Energies are in eV, over the table's lowest.", "rows": ["72 In2Zn2 1.022 1.58 1.2 1.28", "73 InZn3 1.048 1.49 0.7 1.35", "74 InZn3 1.048 1.44 0.8 1.20", "75 In4 0.977 2.34 0.8 1.24", "76 In2Zn2 0.998 1.70 0.7 1.66", "77 In2Zn2 1.009 1.57 0.6 1.32", "78 In2Zn2 0.975 2.15 2.0 1.11", "79 In2Zn2 0.995 1.69 0.3 1.20", "80 In2Zn2 0.972 2.13 0.8 1.21", "81 In2Zn2 0.973 2.10 0.2 1.93", "82 Zn4 0.997 1.73 1.4 0.88", "83 In2Zn2 0.974 2.27 1.1 1.34", "84 Zn4 1.018 1.56 0.8 0.00", "85 In2Zn 0.978 2.11 0.2 1.02", "86 In2Zn2 0.990 1.93 1.1 0.93", "87 In2Zn2 0.973 2.46 0.6 1.58", "88 InZn3 0.994 1.64 1.1 1.01", "89 InZn3 1.034 1.53 0.5 1.33", "90 In2Zn2 0.969 2.66 1.2 1.62", "91 Zn4 1.000 1.64 0.7 0.51", "92 InZn3 0.984 1.81 0.8 1.06", "93 Zn4 1.019 1.51 0.5 0.81", "94 InZn3 0.995 1.74 0.8 1.72", "96 InZn3 1.013 1.66 0.8 1.32", "97 Zn4 1.019 1.52 0.7 1.08", "98 Zn4 0.983 1.91 0.6 1.64", "99 InZn3 0.980 2.13 0.7 1.38", "100 InZn3 0.975 2.11 1.1 0.56", "101 In2Zn2 0.976 2.31 0.6 1.60", "102 In2Zn2 0.986 1.90 0.4 1.52", "103 In2Zn2 0.987 1.90 0.4 1.60", "104 Zn4 0.991 1.66 0.8 1.24", "105 In2Zn2 1.014 1.63 1.4 0.68", "106 In2Zn2 1.002 1.62 0.8 0.68", "107 InZn3 1.017 1.58 0.8 1.54", "108 InZn3 1.009 1.68 0.6 1.20", "109 InZn3 0.991 1.72 1.1 1.05", "110 InZn3 0.975 2.16 0.8 1.70", "111 In2Zn2 0.980 1.81 0.9 1.31", "112 InZn3 0.990 1.82 1.2 0.85", "113 In2Zn2 1.006 1.68 0.7 1.22", "114 Zn4 0.985 1.83 0.6 0.93", "115 Zn4 1.000 1.76 0.8 1.09", "116 InZn3 0.964 2.64 1.1 1.50", "117 In2Zn2 0.972 2.44 0.6 1.58", "118 InZn3 0.994 1.73 0.4 1.59", "119 InZn3 0.968 2.28 0.7 1.73", "120 In2Zn 0.971 2.30 0.2 1.34", "121 InZn3 0.984 1.75 1.1 1.35", "122 Zn4 1.017 1.57 0.6 0.57", "123 In2Zn2 0.979 2.08 1.1 1.12", "124 InZn3 0.994 1.82 0.8 1.93", "125 InZn3 1.051 1.48 0.6 0.69", "126 Zn3 0.970 2.49 0.2 0.83", "127 InZn3 1.035 1.51 1.1 1.23", "128 InZn3 0.991 1.77 1.3 1.76", "129 Zn4 0.972 2.00 1.8 0.46", "130 In4 0.999 1.64 0.6 1.69", "131 In2Zn2 0.982 1.99 0.6 1.19", "132 InZn3 0.994 1.85 1.1 1.00", "133 In2Zn2 0.975 1.96 0.4 1.30", "134 InZn3 0.975 1.87 0.8 1.66", "135 InZn3 1.006 1.68 1.6 0.68", "136 InZn3 0.968 2.23 0.8 1.66", "137 In2Zn2 0.976 2.05 0.5 1.17", "138 In3Zn 0.981 1.91 0.3 1.35", "139 In2Zn2 1.033 1.51 0.7 1.20", "140 Zn4 0.973 2.14 1.0 1.75", "141 In2Zn2 0.975 2.06 0.7 2.04", "142 InZn3 0.976 2.07 0.9 1.30", "143 InZn3 0.982 1.79 0.3 1.54", "144 InZn3 0.999 1.61 0.6 1.36", "145 Zn4 0.975 2.03 0.6 1.17", "146 Zn4 0.997 1.66 0.8 0.57", "147 Zn4 1.013 1.71 0.8 2.00", "148 Zn5 0.973 2.15 1.4 0.89", "149 InZn4 1.014 1.56 0.8 1.10", "150 Zn4 1.012 1.63 0.7 0.80", "151 InZn3 0.985 1.89 0.6 1.20", "152 InZn4 0.972 1.96 0.7 1.69"], "mean_eV": 1.24, "standard_deviation_eV": 0.39, "mean_by_metals_eV": {"Zn4": "0.97 at 16 sites", "InZn3": "1.31 at 30 sites", "In2Zn2": "1.34 at 25 sites"}}, "O_on_which_no_minimum_was_kept": {"InZn2": 1}, "cell's_gap_eV": {"r²SCAN": 0.96, "HSE06": 2.08, "DD-PBE0": 2.78, "HISS": 2.95, "HSE06, relaxed": 2.13}, "lowest_at_charge_+1": [{"site": "O 84 (Zn4)", "its_metals_in_the_perfect_film_(and_how_many_O_each_has)": "Zn at 1.91 Å (4 O), Zn at 1.93 Å (4 O), Zn at 1.97 Å (4 O), Zn at 2.18 Å (4 O)", "hydrogen_is": "a hydroxyl", "hydrogen": [{"nearest_O_Å": 1.018, "next_O_Å": 1.56, "between_those_O_Å": 2.57, "nearest_O's_metals": "Zn at 1.96 Å (4 O), Zn at 2.04 Å (4 O), Zn at 2.06 Å (4 O)", "Bader_charge_e": 0.63}], "H's_wavenumbers_cm⁻¹": [2691, 1205, 1118], "film's_change": {"furthest_move": "O by 0.77 Å", "move_over_0.5_Å": "1 O", "bonds_broken": "1 Zn–O"}, "atoms_within_3.5_Å_xyz": "H 0.00 0.00 0.00; O -0.68 0.76 -0.06; O 1.19 -0.99 0.24; Zn 0.61 2.32 0.25; Zn -2.16 0.27 1.27; Zn -1.42 1.07 -1.85; Zn 2.32 -0.06 -1.13; O 2.32 1.64 -0.18; Zn 2.17 -0.80 1.85; In 0.66 -2.97 0.41; O -1.18 -0.14 2.91; O 1.45 -0.30 -2.84; Zn 0.21 1.12 3.16", "formation_energy_eV": {"r²SCAN": -1.78, "HSE06": -1.66, "DD-PBE0": -1.36, "HISS": -1.4, "HSE06, relaxed": -1.63}}, {"site": "O 84 (Zn4)", "its_metals_in_the_perfect_film_(and_how_many_O_each_has)": "Zn at 1.91 Å (4 O), Zn at 1.93 Å (4 O), Zn at 1.97 Å (4 O), Zn at 2.18 Å (4 O)", "hydrogen_is": "a hydroxyl", "hydrogen": [{"nearest_O_Å": 1.018, "next_O_Å": 1.55, "between_those_O_Å": 2.56, "nearest_O's_metals": "Zn at 1.95 Å (4 O), Zn at 2.02 Å (4 O), Zn at 2.05 Å (4 O)", "Bader_charge_e": 0.64}], "H's_wavenumbers_cm⁻¹": [2680, 1205, 1140], "film's_change": {"furthest_move": "Zn by 1.37 Å", "move_over_0.5_Å": "1 Zn and 3 O", "bonds_broken": "3 Zn–O", "bonds_made": "1 In–O and 2 Zn–O"}, "atoms_within_3.5_Å_xyz": "H 0.00 0.00 0.00; O -0.68 0.75 -0.07; O 1.20 -0.97 0.20; Zn 0.58 2.32 0.20; Zn -1.40 1.01 -1.86; Zn -2.17 0.31 1.27; Zn 2.34 -0.03 -1.18; O 2.32 1.66 -0.23; Zn 2.17 -0.78 1.82; In 0.73 -2.96 0.33; O -1.14 -0.15 2.87; O 1.45 -0.25 -2.89; Zn 0.22 1.14 3.10; O 1.12 2.54 2.11", "formation_energy_eV": {"r²SCAN": -1.58, "HSE06": -1.5, "DD-PBE0": -1.19, "HISS": -1.31, "HSE06, relaxed": -1.46}}], "lowest_H⁻_at_charge_−1,_from_146_starts": [{"hydrogen_is": "H on metal", "hydrogen": [{"nearest_O_Å": 2.66, "its_metals": "Zn at 1.64 Å (3 O), Zn at 1.92 Å (4 O), In at 2.29 Å (5 O)", "Bader_charge_e": -0.46}], "H's_wavenumbers_cm⁻¹": [1460, 923, 636], "film's_change": {"furthest_move": "O by 0.86 Å", "move_over_0.5_Å": "1 O and 1 Zn", "bonds_broken": "1 Zn–O", "bonds_made": "2 Zn–O"}, "atoms_within_3.5_Å_xyz": "H 0.00 0.00 0.00; Zn 1.53 0.53 -0.27; Zn 0.08 -1.91 0.03; In -2.09 0.12 0.93; O -0.29 -1.84 -1.90; O 1.50 -1.89 1.26; O -0.67 0.15 2.72; O -1.88 -1.99 0.66; O 1.34 2.47 -0.22; O -1.68 2.12 0.89; O 2.31 -0.42 -1.79; O -2.68 0.02 -1.24; Zn -0.62 2.98 -0.54; Zn -2.27 -1.86 -1.35; Zn 0.93 -0.85 -3.06; Zn -0.62 2.20 2.43; O 3.22 0.64 0.89", "formation_energy_eV": {"r²SCAN": 1.06, "HSE06": 0.94, "DD-PBE0": 0.62, "HISS": 0.62, "HSE06, relaxed": 0.91}}, {"hydrogen_is": "H on metal", "hydrogen": [{"nearest_O_Å": 2.674, "its_metals": "Zn at 1.61 Å (3 O), Zn at 1.92 Å (4 O)", "Bader_charge_e": -0.43}], "H's_wavenumbers_cm⁻¹": [1553, 839, 604], "film's_change": {"furthest_move": "O by 1.52 Å", "move_over_0.5_Å": "2 O, 1 Zn and 1 In", "bonds_broken": "1 In–O and 3 Zn–O", "bonds_made": "3 Zn–O"}, "atoms_within_3.5_Å_xyz": "H 0.00 0.00 0.00; Zn 1.60 0.06 -0.15; Zn -0.33 -0.12 -1.88; O -2.35 0.02 -1.27; O -0.53 1.95 -1.79; O -0.29 -2.15 -1.67; In -2.60 -0.34 0.83; O 0.30 0.00 2.74; Zn -1.08 2.64 0.05; Zn 1.26 1.58 2.04; O 2.34 -1.65 0.44; O 2.10 0.78 -1.91; Zn 1.29 -1.64 2.16; O -2.23 1.68 1.31; O 2.76 1.25 0.83; Zn 1.46 -2.67 -0.91; Zn -1.01 -3.01 -0.05; O 0.31 3.15 1.30; O 0.00 -3.01 1.71; Zn -1.37 1.08 3.00", "formation_energy_eV": {"r²SCAN": 1.19, "HSE06": 1.08, "DD-PBE0": 0.76, "HISS": 0.71, "HSE06, relaxed": 1.05}}], "level_(+1/−1)_with_H⁻_alone_at_−1,_from_the_conduction_edge_eV": {"r²SCAN": 1.42, "HSE06": 1.3, "DD-PBE0": 0.99, "HISS": 1.01, "HSE06, relaxed": 1.27}, "methods_agree_on_its_sign": true, "lowest_hydroxyls_beside_two_trapped_electrons_at_charge_−1,_from_405_starts": [{"hydrogen_is": "a hydroxyl", "hydrogen": [{"nearest_O_Å": 1.007, "next_O_Å": 1.61, "between_those_O_Å": 2.61, "nearest_O's_metals": "Zn at 2.01 Å (5 O), Zn at 2.04 Å (4 O), Zn at 2.07 Å (4 O)", "Bader_charge_e": 0.63}], "trapped_electrons": {"of_the_highest_filled_level": "Zn with 3 O has 16% (and gains 0.48 e), Zn with 3 O has 13% (and gains 0.35 e), Zn with 4 O has 6% (and gains 0.15 e)", "closest_of_those_metals": "Zn–Zn at 2.65 Å, against 3.03 in the perfect film"}, "H's_wavenumbers_cm⁻¹": [2888, 1171, 1090], "film's_change": {"furthest_move": "O by 1.82 Å", "move_over_0.5_Å": "2 O", "bonds_broken": "4 Zn–O", "bonds_made": "3 Zn–O"}, "atoms_within_3.5_Å_xyz": "H 0.00 0.00 0.00; O -0.67 0.74 -0.09; O 1.20 -1.04 0.27; Zn 0.68 2.29 0.20; Zn -2.13 0.23 1.23; Zn -1.16 1.02 -2.02; Zn 2.30 -0.32 -1.25; O 2.21 1.46 -0.48; Zn 2.20 -0.79 1.86; In 0.67 -3.01 0.48; O -1.16 -0.16 2.90; Zn 0.22 1.10 3.14; O -2.13 -0.62 -2.68; O 0.21 -3.04 -1.69; O 1.20 2.48 2.15", "formation_energy_eV": {"r²SCAN": 0.89, "HSE06": 0.83, "DD-PBE0": 0.55, "HISS": 0.84, "HSE06, relaxed": 0.78}, "notes": ["Here, in r²SCAN, HSE06 and relaxed HSE06, the highest filled level lies over the conduction edge or within 0.3 eV of it, so in a larger cell the band may take its electrons."]}, {"hydrogen_is": "a hydroxyl", "hydrogen": [{"nearest_O_Å": 0.974, "next_O_Å": 2.23, "between_those_O_Å": 3.09, "nearest_O's_metals": "Zn at 1.97 Å (4 O), Zn at 2.02 Å (4 O), Zn at 2.23 Å (4 O)", "Bader_charge_e": 0.58}], "trapped_electrons": {"of_the_highest_filled_level": "In with 4 O has 23% (and gains 0.78 e), Zn with 4 O has 11% (and gains 0.18 e)", "closest_of_those_metals": "In–Zn at 2.74 Å, against 3.19 in the perfect film"}, "H's_wavenumbers_cm⁻¹": [3577, 971, 669], "film's_change": {"furthest_move": "O by 1.53 Å", "move_over_0.5_Å": "1 O", "bonds_broken": "1 In–O", "bonds_made": "1 Zn–O"}, "atoms_within_3.5_Å_xyz": "H 0.00 0.00 0.00; O -0.55 -0.76 -0.28; O 0.73 2.04 -0.51; Zn -2.45 -0.36 0.07; Zn -0.05 -0.70 -2.45; Zn -1.15 1.98 -1.15; Zn 0.45 -2.51 -0.30; O 1.81 -0.47 -1.82; O 0.76 0.71 2.46; O -2.19 1.52 0.44; Zn -1.16 1.42 2.13; O 1.89 -2.07 0.94; Zn 1.23 -1.15 2.48; Zn 2.92 -0.79 -0.15; Zn 1.88 2.02 1.40; Zn 1.97 1.47 -1.93; O -1.03 0.99 -2.82", "formation_energy_eV": {"r²SCAN": 0.98, "HSE06": 0.81, "DD-PBE0": 0.51, "HISS": 0.7, "HSE06, relaxed": 0.78}, "notes": ["Here, in r²SCAN, the highest filled level lies over the conduction edge or within 0.3 eV of it, so in a larger cell the band may take its electrons."]}, {"hydrogen_is": "a hydroxyl", "hydrogen": [{"nearest_O_Å": 1.018, "next_O_Å": 1.54, "between_those_O_Å": 2.53, "nearest_O's_metals": "Zn at 1.95 Å (4 O), Zn at 2.04 Å (4 O), Zn at 2.05 Å (4 O)", "Bader_charge_e": 0.62}], "trapped_electrons": {"of_the_highest_filled_level": "In with 4 O has 18% (and gains 0.66 e), Zn with 3 O has 15% (and gains 0.39 e)", "closest_of_those_metals": "In–Zn at 2.66 Å, against 3.22 in the perfect film"}, "H's_wavenumbers_cm⁻¹": [2660, 1299, 1089], "film's_change": {"furthest_move": "O by 2.03 Å", "move_over_0.5_Å": "9 O, 8 Zn and 1 In", "bonds_broken": "1 In–O and 9 Zn–O", "bonds_made": "8 Zn–O"}, "atoms_within_3.5_Å_xyz": "H 0.00 0.00 0.00; O -0.10 -0.83 0.58; O 0.52 1.32 -0.59; Zn -0.72 0.13 2.15; Zn 1.44 -1.91 -0.25; Zn 2.19 0.94 0.35; Zn -2.00 -1.54 0.33; O -1.50 1.81 1.49; Zn -0.73 2.70 -0.15; O -2.85 0.01 -0.42; O 1.45 -1.31 -2.15; In 1.33 1.00 -2.55; O 2.89 -0.87 0.46; Zn -2.22 0.92 -2.01; O -0.63 0.27 -3.11; O -1.60 -2.68 -1.19; O 0.94 0.38 3.22", "formation_energy_eV": {"r²SCAN": 0.99, "HSE06": 0.73, "DD-PBE0": 0.41, "HISS": 0.37, "HSE06, relaxed": 0.71}, "notes": ["The film doesn't go back once this form is undone, but in r²SCAN stays 1.27 eV over where it began, which could hide a gain of its own."]}], "that_level_with_the_lower_of_H⁻_and_a_hydroxyl_beside_two_trapped_electrons_eV": {"r²SCAN": 1.34, "HSE06": 1.2, "DD-PBE0": 0.88, "HISS": 0.89, "HSE06, relaxed": 1.17}, "methods_agree_on_that_one's_sign": true, "note_on_it": "In r²SCAN it rests on a shallow trap, whose electrons the band may take in a larger cell.", "notes": ["The defect was undone at 56 minima of charge +1, and the film gained under 0.05 eV at each."], "run_times": ["rough r²SCAN relaxations of a search, in our DFT code, 174 runs (153 to 154 atoms): 59 to 2,300 s each on 4 vCPUs (AMD EPYC, Intel Xeon).", "r²SCAN single points at the search's sites, with the search for lower states, in our DFT code, 4 runs (154 atoms): 26 to 68 s each on one H200.", "r²SCAN single points at the search's sites, with the search for lower states, in our DFT code (154 atoms): 10 s on one H100.", "r²SCAN relaxation and single point, in our DFT code, 6 runs (153 to 154 atoms): 11 to 24 s each on one H200.", "single points in HSE06, DD-PBE0, HISS, with the search for lower states, in our DFT code, 16 runs (153 to 154 atoms): 33 to 47 s each on one H200.", "HSE06 relaxation and single point, in our DFT code, 6 runs (153 to 154 atoms): 17 to 22 s each on one H200.", "rough r²SCAN relaxations of a search, in our DFT code (153 atoms): 44 s on 8 vCPUs (AMD EPYC).", "single points in r²SCAN, HSE06, DD-PBE0, HISS, with the search for lower states, in our DFT code (153 atoms): 92 s on one H200.", "single points in HSE06, with the search for lower states, in our DFT code (153 atoms): 29 s on one H200.", "the whole cell's rough r²SCAN force constants, by finite differences, in our DFT code, 12 runs (154 atoms): 99 to 136 s each on one H200.", "r²SCAN saddle search and single point, in our DFT code, 10 runs (154 atoms): 12 to 24 s each on one H200.", "HSE06 saddle search and single point, in our DFT code, 10 runs (154 atoms): 23 to 59 s each on one H200.", "the molecule H₂ in each method, in our DFT code (2 atoms): 55 s on one H200.", "r²SCAN saddle search and single point, in our DFT code, 5 runs (154 atoms): 210 to 639 s each on 8 vCPUs (AMD EPYC, Intel Xeon).", "single points in HSE06, DD-PBE0, HISS, with the search for lower states, in our DFT code, 5 runs (154 atoms): 39 to 52 s each on one H100.", "HSE06 saddle search and single point, in our DFT code, 4 runs (154 atoms): 26 to 56 s each on one H100.", "the whole cell's rough r²SCAN force constants, by finite differences, in our DFT code, 5 runs (154 atoms): 120 to 130 s each on one H100.", "r²SCAN force constants by finite differences, in our DFT code, 4 runs (154 atoms): 9 to 16 s each on one H200.", "r²SCAN relaxation and single point, in our DFT code, 4 runs (153 to 154 atoms): 131 to 211 s each on 8 vCPUs (AMD EPYC, Intel Xeon).", "single points in HSE06, DD-PBE0, HISS, with the search for lower states, in our DFT code, 3 runs (154 atoms): 741 to 1,744 s each on 16 vCPUs (AMD EPYC, Intel Xeon).", "HSE06 relaxation and single point, in our DFT code, 3 runs (154 atoms): 441 to 1,041 s each on 16 vCPUs (AMD EPYC, Intel Xeon).", "r²SCAN force constants by finite differences, in our DFT code, 3 runs (154 atoms): 226 to 1,201 s each on 8 vCPUs (AMD EPYC, Intel Xeon)."]}